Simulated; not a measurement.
{"material": "Pm-3m SrHg(110) on P-31m Ta₂N(10-10)", "family": "joints between two conductors", "design": {"substrate": "Ta2N", "film": "SrHg", "fit": 1}, "method": "One abrupt interface between two stoichiometric slabs in vacuum, at 0 K, with the film strained to the substrate. Indices are on the axes of each space group's standard setting. Each crystal was relaxed beforehand in r²SCAN+rVV10 in VASP. The learned potential PET-MAD ranked its faces and endings, and with D3 chose the arrangement, and but for magnetic metals and some other magnets set the film's thinning and inner displacements and each slab's far face, which DFT holds as they are. r²SCAN+rVV10 in our DFT code (PAW, 480 eV, dipole correction) relaxed up to 6 Å on each side of the interface, and the same atoms of each slab alone, for up to three pairs of endings. The values are those of the pair with the highest work of separation less the cost of its two cuts, which is the potential's less what the bare slabs gain in DFT.", "check_against_measurements": {"summary": "The works were compared with published values for 30 pairs. The 6 pairs of solid elements, whose values rest on estimated surface energies, were 0.27 J/m² off (root mean square), but the 24 of a metal on a carbide, nitride or boride, mostly measured as liquid drops and then raised by 28% (the median by which the solid metals' calculated surface energies exceed their liquids' measured surface tensions), were 1.3 J/m² too high on average, and their differences hardly beat predicting none (1.15 against 1.26 J/m²). The work functions of 41 faces, nearly all of elements, were 0.31 eV off, and 0.11 eV too low on average. Works between other compounds, and the distance, are unchecked. About a fifth of the library was added after this comparison: most of its magnets, ordered alloys and semimetals, every crystal of over 24 atoms, and those with Pr, Nd or a noble gas.", "properties": {"work of separation": {"bar": "missed, with an error in a change of 1.18 J/m², against a bar of 0.45 and 1.44 for predicting no change", "least_change_taken_as_resolved": "1.45 J/m²"}, "contact potential": {"bar": "missed, with an error in a change of 0.41 eV, against a bar of 0.30 and 0.82 for predicting no change", "least_change_taken_as_resolved": "0.45 eV"}}}, "warnings": ["Nothing tests how far the two crystals would react in time, or whether this interface could be grown. Other faces, endings or oxygen contents can give very different values."], "caution": "Some of these results are doubtful; see the notes after them.", "substrate": {"formula": "Ta2N", "space_group": "P-31m", "lattice_lengths_A": [5.279, 5.279, 4.923], "face": "(10-10)", "cells_in_the_ending": 1, "outer_planes_before_relaxing": "Ta₂N, Ta₂N at 1.5 Å", "on_the_relaxed_bare_face": "each element's outermost atom lies at a depth of 0.0 Å for N and 0.1 Å for Ta", "bare_work_function_eV": 4.27}, "film": {"formula": "SrHg", "space_group": "Pm-3m", "lattice_lengths_A": [3.949, 3.949, 3.949], "face": "(110)", "cells_in_the_ending": 1, "outer_planes_before_relaxing": "SrHg, SrHg at 2.8 Å", "on_the_relaxed_bare_face": "each element's outermost atom lies at a depth of 0.0 Å for Sr and 0.2 Å for Hg", "note": "The lattice lengths are the unstrained crystal's, and the bare levels the strained film's.", "bare_work_function_eV": 2.99}, "fit": "6 cells of SrHg(110) on 5 of Ta₂N(10-10), with [1-10] along [1-21-6], in 130.0 Å² and 195 atoms; the film is strained by +2.1% and −3.7% in the plane and +1.0% along its normal", "values": {"work_of_separation_J_per_m2": 2.15, "shortest_distance_across_A": 2.68, "contact_potential_eV": -1.27}, "standard_errors": {}, "definitions": {"work_of_separation_J_per_m2": "The energy to part the interface into two relaxed slabs, with the film still strained.", "shortest_distance_across_A": "The shortest distance between an atom of the substrate and one of the film.", "contact_potential_eV": "The film's work function less the substrate's, on the bare faces that join."}, "search": ["the learned potential PET-MAD, with D3's dispersion, relaxed 32 placings, and has a work of separation of 2.10 J/m² for this one", "Ta₂N ends, before relaxing and in one cell of its face, in Ta₂N, Ta₂N at 1.5 Å", "SrHg ends, before relaxing and in one cell of its face, in SrHg, SrHg at 2.8 Å"], "other_endings": [], "bonding": "shortest distance across 2.68 Å (Sr–N, the film's atom first); contacts within 1.17 times their covalent radii and 0.7 Å of both atoms' shortest: Sr–N 3.1 per nm² at 2.68–2.88 Å, Hg–Ta 10.8 per nm² at 2.69–3.49 Å, Sr–Ta 6.9 per nm² at 3.15–3.42 Å", "structure": {"cell_A": [[-9.846, 5.279, 0.0], [-4.923, -10.558, 0.0], [0.0, 0.0, 40.32]], "symbols": "Ta Ta N Ta Ta N Ta Ta N Ta Ta N Ta Ta N Ta Ta N Ta Ta N Ta Ta N Ta Ta N Ta Ta N Ta Ta N Ta Ta N Ta Ta N Ta Ta N Ta Ta N Ta Ta N Ta Ta N Ta Ta N Ta Ta N Ta Ta N Ta Ta N Ta Ta N Ta Ta N Ta Ta N Ta Ta N Ta Ta N Ta Ta N Ta Ta N Ta Ta N Ta Ta N Ta Ta N Ta Ta N Ta Ta N Ta Ta N Ta Ta N Ta Ta N Ta Ta N Ta Ta N Ta Ta N Ta Ta N Ta Ta N Ta Ta N Ta Ta N Ta Ta N Ta Ta N Sr Hg Sr Hg Sr Hg Sr Hg Sr Hg Sr Hg Sr Hg Sr Hg Sr Hg Sr Hg Sr Hg Sr Hg Sr Hg Sr Hg Sr Hg Sr Hg Sr Hg Sr Hg Sr Hg Sr Hg Sr Hg Sr Hg Sr Hg Sr Hg Sr Hg Sr Hg Sr Hg Sr Hg Sr Hg Sr Hg", "substrate_atoms": 135, "positions_from_the_learned_potential_A": [[-8.42, -0.93, 7.34], [-6.36, -4.35, 7.35], [-7.39, -2.64, 7.19], [-6.13, -1.74, 8.72], [-8.64, -3.54, 8.72], [-9.85, 0.0, 8.65], [-6.14, -4.42, 10.25], [-8.64, -0.86, 10.25], [-7.38, -2.64, 10.25], [-8.63, -3.51, 11.78], [-6.14, -1.77, 11.78], [-7.38, -0.0, 11.78], [-6.14, -4.4, 13.3], [-8.63, -0.88, 13.3], [-9.85, -2.64, 13.3], [-6.15, -1.77, 14.82], [-8.62, -3.51, 14.82], [-7.38, -5.28, 14.83], [-8.63, -0.85, 16.33], [-6.14, -4.41, 16.36], [-7.39, -2.64, 16.36], [-6.12, -1.77, 17.87], [-8.69, -3.51, 17.87], [-9.83, -5.29, 17.92], [-6.38, -4.37, 19.35], [-8.39, -0.81, 19.2], [-7.46, -2.62, 19.37], [-8.42, 4.35, 7.34], [-6.36, 0.93, 7.35], [-7.39, 2.64, 7.19], [-11.06, -7.02, 8.72], [-8.64, 1.74, 8.72], [-4.92, -10.56, 8.65], [-6.14, 0.86, 10.25], [-8.64, 4.42, 10.25], [-7.38, 2.64, 10.25], [-8.63, 1.77, 11.78], [-11.07, -7.05, 11.78], [-12.31, -5.28, 11.78], [-6.14, 0.88, 13.3], [-8.63, 4.4, 13.3], [-9.85, 2.64, 13.3], [-11.06, -7.05, 14.82], [-8.63, 1.77, 14.82], [-7.38, 0.0, 14.82], [-8.64, 4.4, 16.33], [-6.13, 0.87, 16.33], [-7.37, 2.64, 16.36], [-11.02, -7.04, 17.88], [-8.64, 1.78, 17.88], [-9.87, 0.04, 17.92], [-6.24, 0.92, 19.27], [-8.44, 4.34, 19.26], [-7.33, 2.64, 19.45], [-3.5, -0.93, 7.34], [-11.28, 0.93, 7.35], [-2.46, -2.64, 7.19], [-1.21, -1.74, 8.72], [-3.71, -3.54, 8.72], [-4.92, 0.0, 8.65], [-11.06, 0.86, 10.25], [-3.71, -0.86, 10.25], [-2.46, -2.64, 10.25], [-3.7, -3.51, 11.78], [-1.22, -1.77, 11.78], [-2.46, -0.0, 11.78], [-11.06, 0.88, 13.3], [-3.71, -0.88, 13.3], [-4.92, -2.64, 13.3], [-1.22, -1.77, 14.83], [-3.72, -3.52, 14.83], [-2.46, -5.27, 14.83], [-3.7, -0.88, 16.35], [-11.06, 0.88, 16.35], [-2.48, -2.65, 16.37], [-1.21, -1.78, 17.9], [-3.74, -3.54, 17.91], [-4.95, -5.27, 17.96], [-11.25, 0.9, 19.31], [-3.6, -0.93, 19.29], [-2.5, -2.65, 19.48], [-8.42, -6.21, 7.34], [-6.36, -9.63, 7.35], [-7.39, -7.92, 7.19], [-6.13, -7.02, 8.72], [-3.71, 1.74, 8.72], [-9.85, -5.28, 8.65], [-6.14, -9.7, 10.25], [-8.64, -6.14, 10.25], [-7.38, -7.92, 10.25], [-3.7, 1.77, 11.78], [-6.14, -7.05, 11.78], [-7.38, -5.28, 11.78], [-6.14, -9.68, 13.3], [-8.63, -6.16, 13.3], [-4.92, 2.64, 13.3], [-6.15, -7.04, 14.82], [-3.7, 1.76, 14.82], [-2.46, -0.0, 14.82], [-8.63, -6.15, 16.34], [-6.14, -9.7, 16.33], [-7.38, -7.92, 16.36], [-6.09, -7.04, 17.88], [-3.72, 1.76, 17.87], [-4.91, -0.01, 17.89], [-6.36, -9.73, 19.21], [-8.42, -6.18, 19.32], [-7.34, -7.93, 19.37], [-3.5, -6.21, 7.34], [-11.28, -4.35, 7.35], [-12.31, -2.64, 7.19], [-11.06, -1.74, 8.72], [-13.56, -3.54, 8.72], [-4.92, -5.28, 8.65], [-11.06, -4.42, 10.25], [-3.71, -6.14, 10.25], [-12.31, -2.64, 10.25], [-13.55, -3.51, 11.78], [-11.07, -1.77, 11.78], [-12.31, -0.0, 11.78], [-11.06, -4.4, 13.3], [-3.71, -6.16, 13.3], [-4.92, -7.92, 13.3], [-11.08, -1.76, 14.82], [-13.54, -3.51, 14.82], [-12.31, -5.28, 14.82], [-3.71, -6.14, 16.35], [-11.06, -4.42, 16.33], [-12.31, -2.63, 16.35], [-11.01, -1.75, 17.85], [-13.6, -3.53, 17.84], [-9.84, 5.25, 17.9], [-11.28, -4.39, 19.22], [-3.51, -6.21, 19.28], [-12.29, -2.65, 19.3], [-7.44, 1.31, 33.13], [-10.72, 0.87, 32.94], [-9.9, 2.63, 30.24], [-8.26, -0.45, 30.35], [-7.44, 1.31, 27.48], [-10.72, 0.87, 27.48], [-9.91, 2.57, 24.85], [-8.35, -0.49, 24.5], [-8.05, 1.54, 21.77], [-10.74, 0.2, 21.94], [-2.52, -1.33, 33.13], [-5.8, -1.77, 32.94], [-4.98, -0.01, 30.24], [-3.33, -3.09, 30.35], [-2.52, -1.33, 27.48], [-5.8, -1.77, 27.48], [-4.97, -0.01, 24.24], [-3.3, -3.0, 24.78], [-1.58, -1.48, 21.72], [-5.93, -1.3, 21.34], [-9.08, -2.21, 33.13], [-12.37, -2.65, 32.94], [-11.54, -0.89, 30.24], [-9.9, -3.97, 30.35], [-9.08, -2.21, 27.48], [-12.36, -2.65, 27.48], [-11.58, -0.9, 24.8], [-9.85, -4.11, 24.56], [-9.2, -2.69, 21.55], [-12.6, -2.2, 22.08], [-4.16, -4.85, 33.13], [-7.44, -5.29, 32.94], [-6.62, -3.53, 30.24], [-4.97, -6.61, 30.35], [-4.16, -4.85, 27.48], [-7.44, -5.29, 27.48], [-6.63, -3.44, 24.66], [-5.03, -6.44, 24.62], [-4.06, -4.1, 21.81], [-7.53, -5.17, 22.03], [-10.72, -5.73, 33.13], [-9.08, 4.39, 32.94], [-13.18, -4.41, 30.24], [-6.61, 3.07, 30.35], [-10.72, -5.73, 27.48], [-9.08, 4.39, 27.48], [-13.16, -4.39, 24.67], [-6.67, 3.01, 24.76], [-10.73, -6.41, 21.8], [-13.76, -4.9, 21.6], [-5.8, -8.37, 33.13], [-4.16, 1.75, 32.94], [-8.26, -7.05, 30.24], [-1.69, 0.43, 30.35], [-5.8, -8.37, 27.48], [-4.16, 1.75, 27.48], [-8.27, -7.1, 24.7], [-1.66, 0.44, 24.61], [-5.97, -7.69, 21.62], [-4.02, 1.25, 21.35]], "relaxed_positions_A": [[-8.42, -0.93, 7.34], [-6.36, -4.35, 7.35], [-7.39, -2.64, 7.19], [-6.13, -1.74, 8.72], [-8.64, -3.54, 8.72], [-9.85, 0.0, 8.65], [-6.14, -4.42, 10.25], [-8.64, -0.86, 10.25], [-7.38, -2.64, 10.25], [-8.63, -3.51, 11.78], [-6.14, -1.77, 11.78], [-7.38, -0.0, 11.78], [-6.14, -4.4, 13.3], [-8.63, -0.88, 13.3], [-9.85, -2.64, 13.3], [-6.14, -1.76, 14.82], [-8.63, -3.52, 14.82], [-7.38, -5.28, 14.83], [-8.64, -0.86, 16.35], [-6.14, -4.41, 16.36], [-7.39, -2.64, 16.35], [-6.12, -1.79, 17.89], [-8.66, -3.52, 17.9], [-9.83, -5.28, 17.94], [-6.35, -4.38, 19.33], [-8.43, -0.85, 19.21], [-7.44, -2.62, 19.36], [-8.42, 4.35, 7.34], [-6.36, 0.93, 7.35], [-7.39, 2.64, 7.19], [-11.06, -7.02, 8.72], [-8.64, 1.74, 8.72], [-4.92, -10.56, 8.65], [-6.14, 0.86, 10.25], [-8.64, 4.42, 10.25], [-7.38, 2.64, 10.25], [-8.63, 1.77, 11.78], [-11.07, -7.05, 11.78], [-12.31, -5.28, 11.78], [-6.14, 0.88, 13.3], [-8.63, 4.4, 13.3], [-9.85, 2.64, 13.3], [-11.05, -7.04, 14.84], [-8.64, 1.76, 14.83], [-7.38, 0.0, 14.82], [-8.63, 4.4, 16.35], [-6.14, 0.87, 16.35], [-7.38, 2.64, 16.35], [-11.04, -7.04, 17.92], [-8.63, 1.78, 17.91], [-9.87, 0.02, 17.92], [-6.23, 0.91, 19.25], [-8.48, 4.34, 19.26], [-7.33, 2.63, 19.46], [-3.5, -0.93, 7.34], [-11.28, 0.93, 7.35], [-2.46, -2.64, 7.19], [-1.21, -1.74, 8.72], [-3.71, -3.54, 8.72], [-4.92, 0.0, 8.65], [-11.06, 0.86, 10.25], [-3.71, -0.86, 10.25], [-2.46, -2.64, 10.25], [-3.7, -3.51, 11.78], [-1.22, -1.77, 11.78], [-2.46, -0.0, 11.78], [-11.06, 0.88, 13.3], [-3.71, -0.88, 13.3], [-4.92, -2.64, 13.3], [-1.21, -1.76, 14.84], [-3.72, -3.52, 14.84], [-2.46, -5.27, 14.83], [-3.7, -0.87, 16.36], [-11.06, 0.88, 16.36], [-2.47, -2.65, 16.36], [-1.22, -1.78, 17.92], [-3.73, -3.53, 17.94], [-4.94, -5.28, 17.96], [-11.22, 0.92, 19.3], [-3.61, -0.92, 19.28], [-2.51, -2.64, 19.48], [-8.42, -6.21, 7.34], [-6.36, -9.63, 7.35], [-7.39, -7.92, 7.19], [-6.13, -7.02, 8.72], [-3.71, 1.74, 8.72], [-9.85, -5.28, 8.65], [-6.14, -9.7, 10.25], [-8.64, -6.14, 10.25], [-7.38, -7.92, 10.25], [-3.7, 1.77, 11.78], [-6.14, -7.05, 11.78], [-7.38, -5.28, 11.78], [-6.14, -9.68, 13.3], [-8.63, -6.16, 13.3], [-4.92, 2.64, 13.3], [-6.14, -7.04, 14.83], [-3.7, 1.76, 14.82], [-2.46, -0.01, 14.82], [-8.63, -6.15, 16.36], [-6.13, -9.69, 16.34], [-7.38, -7.92, 16.35], [-6.12, -7.04, 17.9], [-3.72, 1.79, 17.89], [-4.92, -0.0, 17.89], [-6.33, -9.69, 19.2], [-8.44, -6.18, 19.31], [-7.35, -7.93, 19.36], [-3.5, -6.21, 7.34], [-11.28, -4.35, 7.35], [-12.31, -2.64, 7.19], [-11.06, -1.74, 8.72], [-13.56, -3.54, 8.72], [-4.92, -5.28, 8.65], [-11.06, -4.42, 10.25], [-3.71, -6.14, 10.25], [-12.31, -2.64, 10.25], [-13.55, -3.51, 11.78], [-11.07, -1.77, 11.78], [-12.31, -0.0, 11.78], [-11.06, -4.4, 13.3], [-3.71, -6.16, 13.3], [-4.92, -7.92, 13.3], [-11.07, -1.76, 14.82], [-13.55, -3.52, 14.82], [-12.31, -5.28, 14.83], [-3.72, -6.14, 16.36], [-11.05, -4.41, 16.35], [-12.31, -2.63, 16.34], [-11.04, -1.76, 17.89], [-13.58, -3.52, 17.88], [-9.83, 5.26, 17.9], [-11.26, -4.37, 19.24], [-3.54, -6.22, 19.28], [-12.3, -2.64, 19.33], [-7.45, 1.3, 33.14], [-10.74, 0.85, 32.95], [-9.91, 2.62, 30.25], [-8.27, -0.46, 30.36], [-7.45, 1.3, 27.49], [-10.73, 0.86, 27.49], [-9.92, 2.57, 24.88], [-8.32, -0.48, 24.55], [-8.09, 1.52, 21.78], [-10.8, 0.19, 21.91], [-2.53, -1.34, 33.14], [-5.81, -1.79, 32.95], [-4.99, -0.02, 30.25], [-3.34, -3.1, 30.36], [-2.53, -1.34, 27.49], [-5.81, -1.78, 27.49], [-4.97, -0.02, 24.25], [-3.33, -3.02, 24.83], [-1.51, -1.45, 21.71], [-5.99, -1.26, 21.31], [-9.09, -2.22, 33.14], [-12.38, -2.67, 32.95], [-11.55, -0.9, 30.25], [-9.91, -3.98, 30.36], [-9.09, -2.22, 27.49], [-12.37, -2.66, 27.49], [-11.57, -0.9, 24.81], [-9.88, -4.1, 24.64], [-9.13, -2.65, 21.69], [-12.54, -2.24, 22.07], [-4.17, -4.86, 33.14], [-7.45, -5.3, 32.95], [-6.63, -3.54, 30.25], [-4.98, -6.62, 30.36], [-4.17, -4.86, 27.49], [-7.45, -5.3, 27.49], [-6.64, -3.49, 24.68], [-5.02, -6.45, 24.67], [-4.04, -4.06, 21.82], [-7.5, -5.19, 21.94], [-10.73, -5.74, 33.14], [-9.09, 4.37, 32.95], [-13.19, -4.42, 30.25], [-6.63, 3.06, 30.36], [-10.73, -5.74, 27.49], [-9.09, 4.38, 27.49], [-13.16, -4.42, 24.69], [-6.67, 3.0, 24.79], [-10.72, -6.43, 21.83], [-13.64, -4.89, 21.59], [-5.81, -8.38, 33.14], [-4.17, 1.73, 32.95], [-8.27, -7.06, 30.25], [-1.7, 0.42, 30.36], [-5.81, -8.38, 27.49], [-4.17, 1.74, 27.49], [-8.28, -7.08, 24.72], [-1.68, 0.41, 24.64], [-5.96, -7.77, 21.7], [-3.97, 1.2, 21.32]], "largest_force_eV_per_A": 0.07}, "notes_on_the_results": {"warnings": ["The joined cell has rearranged, moving an atom of Hg in SrHg by 1.4 Å, and another search could end elsewhere."]}, "run_times": ["structure search with the learned potential PET-MAD and D3 (195 atoms): 256 s on 16 vCPUs (AMD EPYC).", "r²SCAN+rVV10 relaxation of a slab in our DFT code, 3 runs (60 to 195 atoms): 66 to 919 s each on 16 vCPUs (AMD EPYC, Intel Xeon).", "r²SCAN+rVV10 single point of a slab in our DFT code (195 atoms): 548 s on 60 vCPUs (Intel Xeon).", "r²SCAN+rVV10 single point of a slab in our DFT code, 2 runs (60 to 135 atoms): 125 to 280 s each on 16 vCPUs (AMD EPYC, Intel Xeon)."]}